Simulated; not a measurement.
{"formula": "CsNa2SbBr6", "space_group": "R3", "property": "refractive index and optical absorption", "method": {"name": "r²SCAN+rVV10 by independent particles, moved to HSE06's gap, without excitons, local fields, phonons or spin–orbit coupling", "program": "dft", "known_error": "In our tests on 54 crystals with direct gaps over 1.2 eV, it missed the refractive index measured below the gap by 3% on average, while Abbe numbers were about a quarter too high, and absorption near the edge was often only half the measured."}, "notes": ["The onsets share the error of HSE06's gap. In our tests on 31 oxides and halides of Zn, Cd, Ga, In, Ge, Sn or Sb, HSE06's gap was nearly always narrower than the measured one, by 0.55 eV on average.", "Coordinates of k are in the reciprocal axes of the conventional cell.", "The remaining notes are on the crystal's structure and ground state.", "The gap of a halide in r²SCAN+rVV10 is typically 25 to 35% too narrow, by our tests.", "With spin–orbit coupling a gap in r²SCAN+rVV10 is usually too narrow, so it needn't be nearer the real one than the gap without."], "caution": "Some of these results are doubtful; see the notes after them.", "values": {"refractive_index_at_long_wavelengths": 1.96, "electronic_permittivity": 3.83, "refractive_index_at_589_nm": 2.05, "refractive_index_at_589_nm_by_polarisation": {"across c": 2.06, "along c": 2.05}, "birefringence_at_long_wavelengths": 0.001, "birefringence_at_589_nm": 0.006, "abbe_number": 13, "onset_of_direct_absorption_at_1_per_μm_eV": 3.93, "onset_above_band_gap_eV": 0.01, "onset_of_direct_absorption_at_10_per_μm_eV": 3.93, "direct_absorption_at_589_nm_per_μm": 0, "efficiency_of_an_ideal_solar_cell_0.5_μm_thick_by_direct_absorption_percent": 0.1}, "structure": {"cell": {"a": 7.545, "c": 20.467}, "sites": [["Cs", "3a", 0, 0, 0], ["Na", "3a", 0, 0, 0.2107], ["Na", "3a", 0, 0, 0.7391], ["Sb", "3a", 0, 0, 0.5473], ["Br", "9b", 0.0025, 0.3305, 0.4735], ["Br", "9b", 0.1254, 0.7797, 0.3005]], "relaxed_in": "r²SCAN+rVV10", "starting_structure": "a calculated one from the Alexandria database"}, "ground_state": {"method": "r²SCAN+rVV10", "program": "dft", "energy_above_hull_meV_per_atom": 59, "magnetic_order": "none"}, "notes_on_the_results": {"notes": ["Every transition is moved up by 0.51 eV, which makes the least direct gap 3.93 eV, as in HSE06. That is also its band gap.", "The transition across r²SCAN+rVV10's least direct gap, at a point near k = (0.4, −0.29, 0.17), is allowed: its Kane energy 2|p|²/m is 1.42 eV, as a mean over polarisations (1.9 across c and 0.43 along c).", "Up to 11 eV, the mean ε₂, smoothed by 0.1 eV, has peaks of 6.7 at 4.1 eV, 6.1 at 5.7 eV and 4.0 at 9.5 eV.", "Spin–orbit coupling, which is left out, narrows the least direct gap by 0.32 eV, and may move the onsets by as much."]}, "run_times": {"this_property": ["HSE06 single point with band energies (10 atoms, 16 k-points, bands at 4 k-points): 31 s on 16 vCPUs (Intel Xeon).", "r²SCAN+rVV10 single point with independent-particle optics (10 atoms, 4×4×4 k-mesh, 100 bands, k·p interpolation between the k-points): 57 s on 4 vCPUs (Intel Xeon).", "r²SCAN+rVV10 single point with independent-particle optics (10 atoms, 4×4×4 k-mesh, 1 k-point for the optics, 24 empty bands): 73 s on 4 vCPUs (Intel Xeon).", "Together these used 17 vCPU-minutes."]}}